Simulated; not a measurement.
{"material": "amorphous Al₂Si₂O₇ on InGaAs₂", "family": "amorphous insulators on silicon, germanium and other cubic channels", "design": {"channel": "InGaAs2", "host": "Si", "guest": "Al", "share": 0.5, "nitrogen": 0}, "what": "one cell of amorphous Al₂Si₂O₇", "formula": "Al22O77Si22", "method": "Quenched from the melt with the learned potential PET-MAD, which also gave the vibrations, and relaxed with its cell in r²SCAN (our DFT code). The gap with vibrations is from one snapshot, so its difference from the gap at rest is noisy. A gap is at Γ. It passes over one filled level for every 20 anions, and up to as many empty ones that are spread over fewer than ten atoms. The optical permittivity is from r²SCAN in VASP.", "check_against_measurements": {"summary": "This method failed its check, against internal photoemission from one group on 12 channels and photoemission from seven groups on silicon. Between channels, a change in the insulator's conduction edge over the channel's valence edge was 0.68 eV off (root mean square), where 0.5 was allowed and predicting no change gives 0.70. A change of insulator was 0.69 eV off for electrons, against 0.64, and 0.87 for holes, against 0.92. Without silica, both were about twice as far off as predicting no change. Against internal photoemission, the conduction edges of insulators other than silica lay 0.5 eV too low on silicon, on average, and 0.5 eV too high on germanium. Barriers for holes were 0.7 eV too high on average, and Al₂O₃'s and HfO₂'s on silicon 0.9 to 2.3 eV too high. Nine of the alloy channels weren't compared, SiGe among them. The channel's gap, which the barrier for electrons subtracts, is unchecked, as are the density, the permittivity and the bonds.", "properties": {}}, "caveats": ["By our own rule, a cell is partly crystallised if its cations' strongest Bragg peak is over half a perfect crystal's. Glassy ones have 0.15 to 0.4 of it, and some lie between.", "The hybrid's gaps of these glasses can miss those of real films by about 2 eV either way. Silica's is 9.9 eV against a measured 8.9 (Afanas'ev and Stesmans, 2000)."], "quench_ps": 13.8, "partly_crystallised": false, "density_g_cm3": 2.507, "optical_permittivity_zz": 2.336, "gap_ev": {"r2scan": 5.024, "hse06": 6.137, "dielectric_dependent_pbe0": 8.743, "dielectric_dependent_pbe0_with_vibrations": 8.454}, "cations": {"Al": {"anions_around": 4.318, "median_bond_angstrom": 1.792}, "Si": {"anions_around": 4.045, "median_bond_angstrom": 1.622}}, "largest_force_left_ev_angstrom": 0.033, "structure_from_learned_potential": {"lattice_angstrom": [[11.803, 0.0, 0.0], [0.0, 11.803, 0.0], [0.0, 0.0, 11.803]], "sites_fractional": [["O", 0.1156, 0.4632, 0.6664], ["O", 0.3762, 0.6022, 0.2198], ["O", 0.5454, 0.4663, 0.1972], ["O", 0.4542, 0.8989, 0.8343], ["O", 0.0601, 0.8923, 0.0791], ["O", 0.3458, 0.4019, 0.1213], ["O", 0.2331, 0.993, 0.4362], ["Si", 0.1996, 0.8617, 0.389], ["O", 0.643, 0.6414, 0.0984], ["O", 0.2216, 0.0183, 0.9764], ["O", 0.8066, 0.6466, 0.3369], ["O", 0.6249, 0.1025, 0.1844], ["O", 0.5128, 0.5118, 0.8629], ["O", 0.5805, 0.1395, 0.4216], ["Al", 0.4466, 0.8806, 0.3112], ["O", 0.3755, 0.4086, 0.3372], ["Si", 0.5241, 0.0543, 0.5052], ["Al", 0.6633, 0.1804, 0.3072], ["O", 0.0161, 0.7072, 0.6796], ["Si", 0.207, 0.688, 0.9467], ["O", 0.019, 0.0751, 0.3404], ["Si", 0.8625, 0.5966, 0.2185], ["Si", 0.3736, 0.2862, 0.0543], ["Al", 0.8873, 0.6182, 0.6919], ["Si", 0.6512, 0.5078, 0.1193], ["O", 0.7393, 0.0748, 0.8061], ["Al", 0.6745, 0.4285, 0.4037], ["O", 0.1567, 0.6495, 0.2907], ["O", 0.4981, 0.9256, 0.4466], ["Al", 0.9044, 0.9083, 0.5712], ["Al", 0.9725, 0.7829, 0.8271], ["Al", 0.7519, 0.0505, 0.6524], ["O", 0.1493, 0.4315, 0.3429], ["O", 0.0345, 0.5904, 0.4622], ["Si", 0.0074, 0.4004, 0.7228], ["O", 0.2588, 0.8061, 0.8736], ["Al", 0.3842, 0.5518, 0.812], ["O", 0.4643, 0.7185, 0.4985], ["O", 0.6689, 0.7596, 0.4587], ["O", 0.41, 0.0891, 0.567], ["Si", 0.0798, 0.0105, 0.7246], ["O", 0.8636, 0.2407, 0.4422], ["Al", 0.0356, 0.9713, 0.2121], ["O", 0.7429, 0.4015, 0.5292], ["O", 0.7609, 0.2078, 0.648], ["Al", 0.1647, 0.1094, 0.3339], ["O", 0.4322, 0.1905, 0.1345], ["O", 0.5033, 0.8107, 0.0382], ["O", 0.0481, 0.1625, 0.9901], ["Si", 0.5342, 0.9037, 0.946], ["Al", 0.2902, 0.0088, 0.5867], ["O", 0.2684, 0.5799, 0.9011], ["Al", 0.1451, 0.8963, 0.9554], ["Al", 0.2664, 0.6952, 0.2106], ["O", 0.6709, 0.322, 0.3107], ["O", 0.1501, 0.0832, 0.1793], ["O", 0.888, 0.6963, 0.1297], ["O", 0.4563, 0.3142, 0.9506], ["Si", 0.502, 0.0738, 0.1302], ["O", 0.5936, 0.5524, 0.403], ["O", 0.2342, 0.7309, 0.0722], ["Al", 0.3378, 0.7196, 0.5808], ["Si", 0.5612, 0.6809, 0.4043], ["O", 0.8642, 0.2481, 0.8848], ["O", 0.3848, 0.6905, 0.7335], ["O", 0.6173, 0.9961, 0.5944], ["O", 0.206, 0.0521, 0.6964], ["Si", 0.1709, 0.1252, 0.0428], ["Al", 0.5833, 0.844, 0.5596], ["O", 0.7796, 0.0512, 0.0473], ["O", 0.6335, 0.3166, 0.821], ["O", 0.8896, 0.9346, 0.1875], ["O", 0.7733, 0.4972, 0.1841], ["O", 0.3093, 0.817, 0.3106], ["Si", 0.4112, 0.472, 0.2192], ["O", 0.2649, 0.3763, 0.5238], ["O", 0.8934, 0.8078, 0.468], ["Al", 0.7211, 0.8057, 0.7686], ["O", 0.2438, 0.6012, 0.58], ["Si", 0.5637, 0.3934, 0.9079], ["O", 0.8095, 0.6275, 0.5688], ["O", 0.3353, 0.8668, 0.6476], ["Si", 0.8269, 0.2981, 0.5589], ["O", 0.4408, 0.9827, 0.2111], ["O", 0.8092, 0.9054, 0.6899], ["O", 0.0004, 0.1093, 0.7763], ["Si", 0.2449, 0.4644, 0.624], ["O", 0.9206, 0.4961, 0.7616], ["Si", 0.7595, 0.003, 0.1743], ["O", 0.0367, 0.9512, 0.6103], ["O", 0.9427, 0.3273, 0.6264], ["Al", 0.7447, 0.2273, 0.8039], ["O", 0.5236, 0.0287, 0.0013], ["Si", 0.2568, 0.3602, 0.3882], ["O", 0.2371, 0.2282, 0.363], ["O", 0.5327, 0.7551, 0.2875], ["O", 0.0695, 0.908, 0.8206], ["O", 0.0604, 0.3196, 0.8209], ["O", 0.074, 0.7204, 0.9243], ["O", 0.1985, 0.7813, 0.5021], ["O", 0.8353, 0.7125, 0.7959], ["O", 0.6829, 0.8877, 0.176], ["Al", 0.9219, 0.829, 0.0785], ["Al", 0.5998, 0.7701, 0.1429], ["Si", 0.9929, 0.2109, 0.8724], ["Al", 0.7803, 0.9838, 0.9199], ["O", 0.6649, 0.8818, 0.8935], ["Al", 0.8874, 0.1047, 0.4015], ["O", 0.9745, 0.5277, 0.2542], ["O", 0.0963, 0.8744, 0.3075], ["Si", 0.3611, 0.8199, 0.7795], ["O", 0.3418, 0.4536, 0.7141], ["O", 0.7855, 0.0842, 0.2922], ["O", 0.8381, 0.0317, 0.5224], ["Si", 0.0795, 0.5497, 0.3385], ["Al", 0.1033, 0.67, 0.5618], ["O", 0.6502, 0.426, 0.0108], ["O", 0.8845, 0.8699, 0.9355], ["Si", 0.8071, 0.705, 0.4592], ["O", 0.2509, 0.2333, 0.0252], ["O", 0.607, 0.7783, 0.685]]}, "structure_after_r2scan": {"lattice_angstrom": [[11.94, -0.01, 0.1], [-0.01, 11.9, 0.326], [0.1, 0.326, 11.402]], "sites_fractional": [["O", 0.1113, 0.482, 0.6658], ["O", 0.3616, 0.6025, 0.2038], ["O", 0.5346, 0.477, 0.1945], ["O", 0.4525, 0.8961, 0.8296], ["O", 0.0547, 0.8949, 0.0831], ["O", 0.3465, 0.3967, 0.1177], ["O", 0.2325, 0.9883, 0.4343], ["Si", 0.1961, 0.8579, 0.3961], ["O", 0.648, 0.6495, 0.0892], ["O", 0.2295, 0.0149, 0.9746], ["O", 0.8094, 0.6555, 0.3467], ["O", 0.6257, 0.0963, 0.174], ["O", 0.5171, 0.5145, 0.8597], ["O", 0.5774, 0.1355, 0.4089], ["Al", 0.4435, 0.8714, 0.3143], ["O", 0.3622, 0.4116, 0.3401], ["Si", 0.5222, 0.0503, 0.4999], ["Al", 0.6607, 0.181, 0.2918], ["O", 0.0157, 0.7003, 0.6909], ["Si", 0.2055, 0.6878, 0.9486], ["O", 0.0197, 0.0723, 0.3372], ["Si", 0.8584, 0.6014, 0.2299], ["Si", 0.3799, 0.2842, 0.0532], ["Al", 0.8856, 0.6166, 0.7081], ["Si", 0.6451, 0.5174, 0.1199], ["O", 0.7356, 0.0847, 0.8007], ["Al", 0.6898, 0.4386, 0.3641], ["O", 0.1448, 0.6449, 0.2767], ["O", 0.4981, 0.9206, 0.4484], ["Al", 0.9003, 0.9142, 0.5748], ["Al", 0.975, 0.7774, 0.8367], ["Al", 0.7482, 0.0588, 0.6463], ["O", 0.1404, 0.4312, 0.3563], ["O", 0.0315, 0.5939, 0.4673], ["Si", 0.0054, 0.403, 0.7177], ["O", 0.2552, 0.8019, 0.8628], ["Al", 0.383, 0.5485, 0.8232], ["O", 0.4622, 0.7103, 0.499], ["O", 0.6646, 0.7566, 0.4629], ["O", 0.4093, 0.0866, 0.5613], ["Si", 0.0808, 0.0023, 0.7275], ["O", 0.884, 0.2471, 0.426], ["Al", 0.034, 0.9698, 0.2169], ["O", 0.763, 0.4127, 0.4923], ["O", 0.7676, 0.2194, 0.6336], ["Al", 0.1645, 0.1081, 0.3337], ["O", 0.4343, 0.1869, 0.14], ["O", 0.5001, 0.8149, 0.0433], ["O", 0.0588, 0.1604, 0.9871], ["Si", 0.5314, 0.9077, 0.9428], ["Al", 0.2922, 0.0053, 0.5841], ["O", 0.2778, 0.5814, 0.9257], ["Al", 0.1567, 0.8908, 0.9699], ["Al", 0.2596, 0.7016, 0.2094], ["O", 0.6663, 0.32, 0.2933], ["O", 0.1594, 0.0789, 0.1792], ["O", 0.8842, 0.697, 0.13], ["O", 0.4722, 0.3152, 0.9528], ["Si", 0.5014, 0.0708, 0.1264], ["O", 0.5976, 0.5507, 0.3991], ["O", 0.2285, 0.7571, 0.0668], ["Al", 0.3357, 0.7155, 0.579], ["Si", 0.5621, 0.6755, 0.4087], ["O", 0.8733, 0.2453, 0.8754], ["O", 0.3829, 0.6858, 0.7353], ["O", 0.6172, 0.996, 0.5924], ["O", 0.2058, 0.0428, 0.6951], ["Si", 0.1814, 0.1223, 0.0373], ["Al", 0.5858, 0.8435, 0.5637], ["O", 0.7864, 0.0528, 0.0389], ["O", 0.6505, 0.3301, 0.8195], ["O", 0.8875, 0.9355, 0.1956], ["O", 0.7538, 0.5078, 0.2142], ["O", 0.3045, 0.8117, 0.3145], ["Si", 0.4002, 0.4744, 0.2148], ["O", 0.2591, 0.3664, 0.5397], ["O", 0.88, 0.8158, 0.4757], ["Al", 0.7228, 0.8036, 0.7776], ["O", 0.2538, 0.5917, 0.5745], ["Si", 0.5758, 0.3993, 0.9074], ["O", 0.8044, 0.6284, 0.5858], ["O", 0.342, 0.8641, 0.6384], ["Si", 0.8383, 0.3091, 0.5375], ["O", 0.44, 0.9776, 0.211], ["O", 0.8049, 0.9118, 0.698], ["O", 0.0035, 0.1026, 0.7747], ["Si", 0.2446, 0.4604, 0.6333], ["O", 0.9177, 0.4874, 0.7712], ["Si", 0.7603, 0.0044, 0.1717], ["O", 0.0326, 0.9479, 0.6133], ["O", 0.948, 0.3423, 0.6114], ["Al", 0.7532, 0.2346, 0.7948], ["O", 0.5175, 0.0323, 0.9919], ["Si", 0.2472, 0.3575, 0.3983], ["O", 0.2264, 0.228, 0.3713], ["O", 0.531, 0.7516, 0.2863], ["O", 0.0726, 0.9008, 0.8321], ["O", 0.0683, 0.3127, 0.8054], ["O", 0.0727, 0.7019, 0.9302], ["O", 0.1957, 0.7734, 0.5135], ["O", 0.8358, 0.7109, 0.8099], ["O", 0.687, 0.8871, 0.1739], ["Al", 0.9172, 0.8348, 0.0851], ["Al", 0.6033, 0.7735, 0.142], ["Si", 0.9999, 0.205, 0.8653], ["Al", 0.7811, 0.9846, 0.912], ["O", 0.6628, 0.8869, 0.8956], ["Al", 0.8887, 0.1114, 0.3912], ["O", 0.9631, 0.5225, 0.2637], ["O", 0.092, 0.8689, 0.3162], ["Si", 0.3639, 0.8157, 0.7753], ["O", 0.328, 0.4478, 0.7378], ["O", 0.7855, 0.0911, 0.2838], ["O", 0.8379, 0.039, 0.5196], ["Si", 0.0715, 0.5484, 0.3427], ["Al", 0.105, 0.6489, 0.5781], ["O", 0.6584, 0.4357, 0.0137], ["O", 0.8811, 0.8701, 0.9367], ["Si", 0.8015, 0.709, 0.4713], ["O", 0.263, 0.2294, 0.0144], ["O", 0.6099, 0.7755, 0.6944]]}, "run_times": ["r²SCAN and HSE06 on the channel's crystal in our DFT code (8 atoms): 279 s on 16 vCPUs (AMD EPYC).", "melt, quench and vibrations of the glass with PET-MAD, 6 runs (121 atoms): 1,973 to 2,787 s each on 4 vCPUs (AMD EPYC).", "r²SCAN relaxation of the glass in our DFT code, 6 runs (121 atoms): 88 to 274 s each on 16 vCPUs (AMD EPYC).", "levels of the glass in our DFT code, once with HSE06 and twice with dielectric-dependent PBE0, 6 runs (121 atoms): 221 to 248 s each on 16 vCPUs (AMD EPYC).", "melt and quench of the insulator on the channel with PET-MAD, 10 runs (265 atoms): 901 to 1,931 s each on 16 vCPUs (AMD EPYC, Intel Xeon).", "r²SCAN relaxation of the stack in our DFT code, 10 runs (265 atoms): 220 to 509 s each on 16 vCPUs (AMD EPYC, Intel Xeon)."]}